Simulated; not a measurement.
{"formula": "KCu(CO3)F", "space_group": "Pmc2_1", "property": "infrared spectrum", "method": {"name": "r²SCAN, from the harmonic vibrations at Γ and the Born charges, with those charges from Berry phases, and with the electronic permittivity in HSE06", "program": "dft", "known_error": "In our tests of r²SCAN on 200 measured infrared and Raman lines of 41 crystals, half of the frequencies were within 1.6% and nine in ten within 7%, soft ones worst, but no intensity was compared with a measurement; none of those tests was on a magnet."}, "notes": ["In our tests HSE06's electronic permittivity was 5% below the measured one in MnO, and 7 to 25% below PBEsol+U's in four oxides.", "By symmetry, the optical modes are 7A2, seen in Raman spectra alone; and 13A1 + 6B1 + 13B2, seen in both Raman and infrared spectra.", "Only a few kinds of bond are examined in naming a mode's motion, so it may also stretch others.", "The lines are at their harmonic, transverse frequencies. Stability away from Γ wasn't calculated. Intensities are areas, averaged over directions and for a mole of the formula as it's written. A relative one has the largest as 100, and is null where symmetry forbids the line. Brackets give the direction of the field that is absorbed. Only the main shares of the kinetic energy are given.", "The remaining notes are on the crystal's structure and ground state.", "r²SCAN can choose the wrong magnetic order, or give one to a crystal that really has none."], "caution": "Some of these results are doubtful; see the notes after them.", "structure": {"cell": {"a": 3.967, "b": 5.055, "c": 8.967}, "sites": [["K", "2a", 0, 0.2074, 0], ["Cu", "2b", 0.5, 0.2924, 0.3453], ["C", "2b", 0.5, 0.2836, 0.6636], ["O", "2b", 0.5, 0.1477, 0.5417], ["O", "2b", 0.5, 0.1679, 0.7884], ["O", "2b", 0.5, 0.4599, 0.1539], ["F", "2a", 0, 0.3115, 0.3503]], "relaxed_in": "r²SCAN", "starting_structure": "a measured one from the Crystallography Open Database"}, "values": {"infrared_active_lines": 32, "strongest_line_cm-1": 1511, "its_intensity_km_per_mol": 940, "total_intensity_km_per_mol": 3862, "highest_polar_longitudinal_frequency_cm-1": 1592, "lines": [{"frequency_cm-1": 70, "symmetry": "A2", "relative_intensity": null, "raman_active": true, "kinetic_energy": "Cu 49%, O 26%"}, {"frequency_cm-1": 91, "symmetry": "A1 (∥ c)", "relative_intensity": 0, "raman_active": true, "kinetic_energy": "Cu 49%, F 30%"}, {"frequency_cm-1": 97, "symmetry": "B2 (∥ b)", "relative_intensity": 0, "raman_active": true, "kinetic_energy": "Cu 38%, O 25%, F 23%"}, {"frequency_cm-1": 111, "symmetry": "A1 (∥ c)", "relative_intensity": 0, "raman_active": true, "kinetic_energy": "K 48%, O 39%"}, {"frequency_cm-1": 125, "symmetry": "B2 (∥ b)", "relative_intensity": 0, "raman_active": true, "kinetic_energy": "K 66%, F 27%"}, {"frequency_cm-1": 129, "symmetry": "A2", "relative_intensity": null, "raman_active": true, "kinetic_energy": "K 53%, O 29%"}, {"frequency_cm-1": 131, "symmetry": "A1 (∥ c)", "relative_intensity": 4, "raman_active": true, "kinetic_energy": "K 77%"}, {"frequency_cm-1": 146, "symmetry": "B1 (∥ a)", "relative_intensity": 0, "raman_active": true, "kinetic_energy": "O 50%, Cu 27%, K 16%"}, {"frequency_cm-1": 150, "symmetry": "B2 (∥ b)", "relative_intensity": 0, "raman_active": true, "kinetic_energy": "K 49%, Cu 33%"}, {"frequency_cm-1": 154, "symmetry": "A2", "relative_intensity": null, "raman_active": true, "kinetic_energy": "O 72%", "motion": "shifts CO₃ groups"}, {"frequency_cm-1": 171, "symmetry": "B2 (∥ b)", "relative_intensity": 15, "raman_active": true, "kinetic_energy": "O 49%, K 36%"}, {"frequency_cm-1": 175, "symmetry": "B1 (∥ a)", "relative_intensity": 4, "raman_active": true, "kinetic_energy": "K 54%, O 37%"}, {"frequency_cm-1": 176, "symmetry": "A1 (∥ c)", "relative_intensity": 2, "raman_active": true, "kinetic_energy": "Cu 37%, K 28%, F 17%"}, {"frequency_cm-1": 187, "symmetry": "A1 (∥ c)", "relative_intensity": 0, "raman_active": true, "kinetic_energy": "F 53%, O 24%"}, {"frequency_cm-1": 188, "symmetry": "B2 (∥ b)", "relative_intensity": 4, "raman_active": true, "kinetic_energy": "F 67%, Cu 24%"}, {"frequency_cm-1": 227, "symmetry": "A1 (∥ c)", "relative_intensity": 0, "raman_active": true, "kinetic_energy": "F 79%"}, {"frequency_cm-1": 234, "symmetry": "B1 (∥ a)", "relative_intensity": 0, "raman_active": true, "kinetic_energy": "O 99%", "motion": "turns CO₃ groups"}, {"frequency_cm-1": 236, "symmetry": "A2", "relative_intensity": null, "raman_active": true, "kinetic_energy": "O 71%, K 22%"}, {"frequency_cm-1": 252, "symmetry": "B2 (∥ b)", "relative_intensity": 0, "raman_active": true, "kinetic_energy": "F 65%, Cu 16%"}, {"frequency_cm-1": 262, "symmetry": "B1 (∥ a)", "relative_intensity": 10, "raman_active": true, "kinetic_energy": "O 65%, Cu 19%"}, {"frequency_cm-1": 272, "symmetry": "A2", "relative_intensity": null, "raman_active": true, "kinetic_energy": "O 77%, Cu 23%", "motion": "turns CO₃ groups"}, {"frequency_cm-1": 312, "symmetry": "B2 (∥ b)", "relative_intensity": 0, "raman_active": true, "kinetic_energy": "O 76%, C 22%", "motion": "shifts CO₃ groups"}, {"frequency_cm-1": 337, "symmetry": "A1 (∥ c)", "relative_intensity": 6, "raman_active": true, "kinetic_energy": "O 79%, Cu 15%", "motion": "turns CO₃ groups"}, {"frequency_cm-1": 373, "symmetry": "A1 (∥ c)", "relative_intensity": 21, "raman_active": true, "kinetic_energy": "O 56%, Cu 35%", "motion": "stretches Cu–O"}, {"frequency_cm-1": 417, "symmetry": "B2 (∥ b)", "relative_intensity": 3, "raman_active": true, "kinetic_energy": "O 54%, Cu 42%", "motion": "stretches Cu–O"}, {"frequency_cm-1": 422, "symmetry": "B1 (∥ a)", "relative_intensity": 25, "raman_active": true, "kinetic_energy": "F 84%", "motion": "stretches Cu–F"}, {"frequency_cm-1": 423, "symmetry": "A2", "relative_intensity": null, "raman_active": true, "kinetic_energy": "F 84%", "motion": "stretches Cu–F"}, {"frequency_cm-1": 724, "symmetry": "A1 (∥ c)", "relative_intensity": 2, "raman_active": true, "kinetic_energy": "O 93%", "motion": "bends CO₃ groups"}, {"frequency_cm-1": 733, "symmetry": "B2 (∥ b)", "relative_intensity": 2, "raman_active": true, "kinetic_energy": "O 91%", "motion": "bends CO₃ groups"}, {"frequency_cm-1": 751, "symmetry": "B2 (∥ b)", "relative_intensity": 0, "raman_active": true, "kinetic_energy": "O 94%", "motion": "bends CO₃ groups"}, {"frequency_cm-1": 757, "symmetry": "A1 (∥ c)", "relative_intensity": 0, "raman_active": true, "kinetic_energy": "O 91%", "motion": "bends CO₃ groups"}, {"frequency_cm-1": 822, "symmetry": "A2", "relative_intensity": null, "raman_active": true, "kinetic_energy": "C 79%, O 21%", "motion": "bends CO₃ groups"}, {"frequency_cm-1": 823, "symmetry": "B1 (∥ a)", "relative_intensity": 4, "raman_active": true, "kinetic_energy": "C 79%, O 21%", "motion": "bends CO₃ groups"}, {"frequency_cm-1": 1086, "symmetry": "B2 (∥ b)", "relative_intensity": 0, "raman_active": true, "kinetic_energy": "O 99%", "motion": "stretches C–O symmetrically"}, {"frequency_cm-1": 1090, "symmetry": "A1 (∥ c)", "relative_intensity": 0, "raman_active": true, "kinetic_energy": "O 98%", "motion": "stretches C–O symmetrically"}, {"frequency_cm-1": 1377, "symmetry": "A1 (∥ c)", "relative_intensity": 88, "raman_active": true, "kinetic_energy": "C 72%, O 28%", "motion": "stretches C–O antisymmetrically"}, {"frequency_cm-1": 1430, "symmetry": "B2 (∥ b)", "relative_intensity": 99, "raman_active": true, "kinetic_energy": "C 72%, O 28%", "motion": "stretches C–O antisymmetrically"}, {"frequency_cm-1": 1511, "symmetry": "A1 (∥ c)", "relative_intensity": 100, "raman_active": true, "kinetic_energy": "C 72%, O 28%", "motion": "stretches C–O antisymmetrically"}, {"frequency_cm-1": 1567, "symmetry": "B2 (∥ b)", "relative_intensity": 18, "raman_active": true, "kinetic_energy": "C 71%, O 29%", "motion": "stretches C–O antisymmetrically"}]}, "ground_state": {"method": "r²SCAN", "program": "dft", "energy_above_hull_meV_per_atom": 0, "magnetic_order": "antiferromagnetic"}, "notes_on_the_results": {"notes": ["The second strongest line, at 1430 cm⁻¹, is 99% as strong as the strongest, so a small error could make them change places.", "The Born charges, as means over directions and each element's atoms, are 1.22 for K, 2.15 for Cu, 2.13 for C, −1.46 for O and −1.12 for F. A line's dipole needn't follow from the mean Born charges, since their principal values run from 1.69 to 2.44 for Cu, from 0.33 to 3.53 for C, from −2.77 to −0.61 for O and from −1.99 to −0.58 for F.", "The remaining notes are on the crystal's structure and ground state.", "Without a U, the gap in r²SCAN of a compound with moments on an open d shell can be several times too narrow."]}, "run_times": {"this_property": ["r²SCAN finite-difference Γ-point phonons with their ground state (28 atoms, 72 k-points, spin-polarised): 9.5 min on 16 vCPUs (AMD EPYC).", "r²SCAN single point with Berry-phase polarisation, 29 runs (28 atoms, 200 k-points, spin-polarised): 24 s to 2.1 min each on 16 vCPUs (AMD EPYC), summing to 36 min.", "HSE06 single point (28 atoms, 24 k-points, spin-polarised): 73 s on 16 vCPUs (AMD EPYC).", "HSE06 DFPT permittivity and Born charges with their ground state (28 atoms, 24 k-points, further k-points of its own for the field's response, spin-polarised): 5.8 min on 32 vCPUs (AMD EPYC).", "Together these used 16 vCPU-hours."]}}